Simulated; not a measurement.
{"formula": "Ni9Cu2Ga", "space_group": "P4/mmm", "property": "relaxed structure and formation energy", "method": {"name": "r²SCAN", "program": "dft", "known_error": "On magnetic metals in our tests, it missed measured formation enthalpies by 0.08 eV per atom and volumes by 2% on average. Its competing phases and elements may have used any of our builds. Put on one zero, their energies agreed within 0.13 meV per atom in nine of ten, but about one magnetic run in fifty ended in another state."}, "notes": ["A learned potential took the relaxation's first steps, and DFT finished it. No distortion of lower symmetry was looked for, except any that an order of spins or orbitals brings, so the crystal may be unstable against one.", "The hull is built from a list of measured and predicted phases of these elements, in the same method. Most of those were relaxed by a learned potential and then loosely by DFT, which in a few left the potential's cell as it was.", "In our tests the cohesive energies of 22 transition metals missed by 0.4 eV per atom on average, and a compound carries its elements' errors in proportion.", "The states at the Fermi level are averaged over about 0.1 eV.", "A label such as Ni1 counts that element's sites, in the structure's order.", "The formation energy is relative to ferromagnetic fcc Ni, fcc Cu and α-Ga.", "Our list of phases has no other structure of this formula, so none was compared.", "r²SCAN can give a metal moments that are too large, or that the real one lacks, and can choose the wrong order."], "structure": {"cell": {"a": 3.514, "c": 10.516}, "sites": [["Ni", "1a", 0, 0, 0], ["Ni", "2e", 0, 0.5, 0.5], ["Ni", "2g", 0, 0, 0.3344], ["Ni", "4i", 0, 0.5, 0.1691], ["Cu", "2h", 0.5, 0.5, 0.3351], ["Ga", "1c", 0.5, 0.5, 0]], "relaxed_in": "r²SCAN", "before_relaxation": {"source": "a calculated one from the Alexandria database", "space_group": "P4/mmm", "cell": {"a": 3.559, "c": 10.633}, "sites": [["Ni", "1a", 0, 0, 0], ["Ni", "2e", 0, 0.5, 0.5], ["Ni", "2g", 0, 0, 0.3344], ["Ni", "4i", 0, 0.5, 0.169], ["Cu", "2h", 0.5, 0.5, 0.3348], ["Ga", "1c", 0.5, 0.5, 0]]}}, "values": {"formation_energy_eV_per_atom": -0.05, "energy_above_hull_meV_per_atom": 42, "cohesive_energy_eV_per_atom": 4.43, "band_gap_eV": 0.0, "states_at_fermi_level_per_eV_per_atom": 0.74, "unenhanced_sommerfeld_coefficient_mJ_per_K2_per_mol_of_atoms": 1.74, "density_g_per_cm3": 9.27, "volume_Å3_per_atom": 10.82, "magnetic_order": "ferromagnetic", "kind_of_order_is_decided_in_this_method": true, "net_moment_μB_per_formula_unit": 4.55, "dimensions_of_bonding": 3, "is_polar": false, "nearest_neighbours_Å": {"Ni–Cu": 2.47, "Ni–Ni": 2.47, "Ni–Ga": 2.48}, "neighbours": {"Ni1": "4 Ga at 2.48 Å and 8 Ni at 2.50 Å [cuboctahedron]", "Ni2": "4 Cu at 2.47 Å and 8 Ni (4 at 2.47 and 4 at 2.48 Å) [cuboctahedron]", "Ni3": "8 Ni at 2.47 Å and 4 Cu at 2.48 Å [cuboctahedron]", "Ni4": "8 Ni (2 at 2.47, 4 at 2.48 and 2 at 2.50 Å), 2 Cu at 2.48 Å and 2 Ga at 2.50 Å [cuboctahedron]", "Cu": "12 Ni (4 at 2.47 and 8 at 2.48 Å) [cuboctahedron]", "Ga": "12 Ni (4 at 2.48 and 8 at 2.50 Å) [cuboctahedron]"}, "shortest_distances_of_other_pairs_Å": {"Cu–Cu": 3.47, "Ga–Ga": 3.51, "Cu–Ga": 3.52}, "lowest_mixture_of_other_formulas": [{"formula": "Ni", "share_of_atoms": 0.5}, {"formula": "Ni3Ga", "space_group": "Pm-3m", "share_of_atoms": 0.333, "formation_energy_eV_per_atom": -0.278, "structure_is_from": "the Materials Project"}, {"formula": "Cu", "share_of_atoms": 0.167}], "energy_above_that_mixture_meV_per_atom": 42}, "notes_on_the_results": {"notes": ["The relaxed crystal is itself among the listed phases, one from Alexandria."]}, "run_times": {"relaxation_and_ground_state": ["The learned potential PET-OMat, first guess at the structure, which DFT may not use (12 atoms): 6 s on 4 vCPUs (AMD EPYC).", "r²SCAN single point, 11 runs (12 atoms): from 10 s (256 k-points, light settings) to 71 s (256 k-points, spin-polarised, light settings) on 4 vCPUs (AMD EPYC), summing to 4.0 min.", "r²SCAN single point, 4 runs (spin-polarised): from 20 s (12 atoms, 726 k-points) to 69 s (24 atoms, 128 k-points, light settings) on 16 vCPUs (AMD EPYC), summing to 2.2 min.", "r²SCAN relaxation, 3 runs (12 atoms, 288 k-points, spin-polarised): from 10 s (4 steps) to 23 s (5 steps) on 16 vCPUs (AMD EPYC), summing to 51 s.", "r²SCAN single point, 8 runs (24 atoms, 128 k-points, spin-polarised, light settings): 85 s to 6.3 min each on 16 vCPUs, summing to 31 min.", "r²SCAN single point with band energies (12 atoms, 726 k-points, bands at 164 k-points, spin-polarised): 29 s on 16 vCPUs (Intel Xeon).", "Together these used 9.5 vCPU-hours."]}}